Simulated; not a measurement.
{"material": "amorphous Si₈₀Ba₂₀ oxide", "family": "silicate glasses and oxynitrides", "design": {"base": "Si", "second": "Ba", "second_percent": 20, "third": null, "third_percent": 0, "fourth": null, "fourth_percent": 0, "nitrogen": 0}, "nominal_atomic_percent": {"Ba": 7.14, "O": 64.29, "Si": 28.57}, "method": "One cell of this glass, which learned potentials quenched from the melt and DFT then relaxed. One cell's values scatter about the glass's. Springs kept the hot anions from pairing. So fast a quench leaves more disorder than a real glass has, and the composition may really crystallise or unmix. VASP then calculated the cells in r²SCAN+rVV10 at one k-point, without spin. A cell counts as relaxed if no force is over 0.15 eV/Å. A learned potential proposes how the ions follow a strain or a field, and directions in which it slides are pinned. That can leave one cell's modulus a fifth too high. The moduli are Voigt's averages, an upper bound. Neighbours are counted within 1.32 times the cation's usual distance to its three nearest anions, and their means are over the cations. The mean bond length averages each kind of bond's median. The formation energy is from the elements' crystals and molecules, whose runs had their own cutoff and k-meshes, with no correction. The electrons' responses are plain r²SCAN's. The spectrum is of independent electrons on a finer mesh, with the empty bands raised by HSE06's shift. Tauc's line is fitted where α is 30,000 to 200,000 per cm, and no gap is given where it ends well below the cells' lowest transitions. The index is at 633 nm, from ε∞ in a finite field, with that spectrum's dispersion.", "check_against_measurements": {"summary": "Against measurements on dense films and bulk glasses of oxides and oxynitrides, this method's mean error, and its root-mean-square error in a change, were: density 1% low and 5% (45 cases); Young's modulus 18% low and 21% (29 cases); index 1% high and 3% (34 cases); dielectric constant κ 3% low and 37% (76 cases); Tauc gap 13% low and 23% (31 cases, and 1 with no value). Over amorphous materials of all sorts, they were 1% high and 2% for 50 bond lengths, and 1% high and 13% for 53 coordination numbers. No formation energy or thermal conductivity was compared.", "properties": {"density": {"bar": "met", "least_change_taken_as_resolved": "12%"}, "Young's modulus": {"bar": "missed, with an error in a change of 21% (23% among films), against a bar of 11% and 64% for predicting no change", "least_change_taken_as_resolved": "26%"}, "refractive index": {"bar": "missed, with an error in a change of 4.1% among films, against a bar of 3.5% and 19% for predicting no change", "least_change_taken_as_resolved": "7%"}, "dielectric constant κ": {"bar": "missed, with an error in a change of 37% (45% among films), against a bar of 15% and 90% for predicting no change", "least_change_taken_as_resolved": "57%"}, "Tauc gap": {"bar": "missed, with an error in a change of 23%, against a bar of 9% and 39% for predicting no change", "least_change_taken_as_resolved": "26%"}, "mean bond length": {"bar": "missed, with an error in a change of 2.7% among films, against a bar of 2% and 22% for predicting no change", "least_change_taken_as_resolved": "4%"}, "mean coordination number": {"bar": "missed, with an error in a change of 13% (15% among films), against a bar of 10% and 69% for predicting no change", "least_change_taken_as_resolved": "17%"}}}, "atoms_in_the_cell": {"Ba": 7, "O": 63, "Si": 28}, "density_g_per_cm3": 2.945, "youngs_modulus_gpa": 60.559, "mean_coordination": 4.514, "mean_bond_length_angstrom": 1.953, "formation_energy_ev_per_atom": -3.06, "bulk_modulus_gpa": 44.102, "shear_modulus_gpa": 23.821, "failures": [], "structure_from_the_learned_potential": {"cubic_cell_side_angstrom": 11.583, "positions_angstrom": {"Ba": [[0.655, 3.159, 8.82], [6.426, 5.238, 1.146], [2.811, 4.32, 2.873], [6.858, 8.648, 6.894], [3.349, 0.069, 5.957], [10.831, 6.43, 1.751], [5.503, 10.014, 11.01]], "O": [[2.272, 0.659, 9.568], [6.1, 4.524, 5.654], [3.424, 5.352, 9.555], [9.544, 8.993, 5.723], [9.929, 11.086, 4.006], [6.991, 1.215, 9.319], [1.068, 5.996, 8.504], [6.092, 0.68, 6.745], [4.493, 0.702, 11.152], [6.199, 0.814, 1.992], [1.422, 10.584, 7.751], [1.53, 2.17, 0.866], [10.658, 11.154, 6.581], [7.635, 3.091, 2.676], [2.396, 9.326, 3.462], [4.389, 10.543, 2.208], [3.203, 7.385, 7.864], [0.125, 8.372, 0.084], [9.726, 2.168, 4.105], [10.917, 6.956, 6.757], [1.012, 1.424, 6.851], [5.001, 5.649, 3.535], [10.128, 10.123, 10.236], [3.289, 2.926, 10.089], [10.17, 5.315, 8.738], [7.786, 5.144, 7.69], [2.571, 7.432, 5.327], [8.516, 3.368, 9.56], [1.578, 4.498, 11.173], [9.185, 0.912, 10.539], [8.065, 10.997, 5.847], [11.176, 0.582, 8.928], [1.536, 6.776, 2.983], [8.656, 4.57, 4.338], [3.8, 10.074, 9.098], [10.909, 7.862, 9.2], [1.405, 9.926, 10.248], [9.863, 6.81, 4.376], [8.835, 0.837, 1.978], [11.514, 0.219, 0.03], [2.729, 8.993, 0.827], [11.437, 1.009, 2.524], [4.31, 9.281, 6.305], [1.889, 11.264, 1.712], [4.038, 4.552, 0.564], [7.489, 8.38, 9.252], [7.989, 5.856, 10.231], [4.459, 1.3, 8.506], [7.416, 2.322, 0.196], [0.304, 4.232, 1.857], [6.566, 7.595, 0.039], [5.821, 11.126, 4.364], [11.01, 3.091, 11.035], [6.164, 3.144, 7.799], [2.264, 7.459, 10.38], [3.961, 1.242, 3.62], [4.989, 6.797, 6.064], [8.343, 6.333, 2.37], [9.225, 7.862, 11.246], [0.291, 8.436, 4.693], [8.209, 3.016, 6.103], [7.194, 6.734, 4.782], [7.239, 1.615, 4.454]], "Si": [[7.727, 7.493, 10.556], [2.847, 10.047, 2.085], [1.679, 8.69, 11.213], [11.135, 6.562, 8.296], [10.546, 0.098, 10.349], [7.501, 1.761, 1.758], [8.452, 6.094, 3.917], [3.177, 4.352, 10.848], [7.11, 3.964, 6.773], [8.045, 1.998, 10.31], [3.699, 1.36, 9.99], [0.816, 0.776, 1.255], [8.299, 2.954, 4.355], [5.976, 1.59, 8.107], [9.616, 10.613, 5.506], [5.734, 5.918, 4.901], [3.732, 7.817, 6.378], [6.844, 0.37, 5.327], [10.597, 7.787, 5.41], [5.053, 0.268, 3.025], [0.282, 0.177, 7.478], [1.726, 7.929, 4.038], [8.602, 4.917, 9.08], [10.473, 8.607, 10.57], [0.559, 3.491, 0.476], [2.345, 10.65, 9.14], [9.972, 0.905, 3.146], [2.522, 6.582, 9.054]]}}, "structure_relaxed_by_dft": {"cubic_cell_side_angstrom": 11.582, "positions_angstrom": {"Ba": [[0.646, 3.142, 8.801], [6.388, 5.235, 1.152], [2.745, 4.439, 2.856], [6.864, 8.658, 6.883], [3.359, 0.079, 5.96], [10.785, 6.454, 1.727], [5.557, 10.048, 11.056]], "O": [[2.281, 0.658, 9.606], [6.111, 4.521, 5.643], [3.412, 5.36, 9.535], [9.524, 8.993, 5.722], [9.938, 11.066, 4.005], [6.984, 1.202, 9.312], [1.052, 5.993, 8.48], [6.079, 0.648, 6.754], [4.526, 0.745, 11.171], [6.229, 0.78, 2.002], [1.46, 10.567, 7.773], [1.507, 2.196, 0.848], [10.712, 11.122, 6.571], [7.654, 3.073, 2.679], [2.358, 9.372, 3.458], [4.418, 10.498, 2.208], [3.177, 7.392, 7.841], [0.111, 8.377, 0.083], [9.735, 2.145, 4.113], [10.87, 6.944, 6.756], [1.054, 1.406, 6.857], [5.008, 5.661, 3.527], [10.112, 10.118, 10.239], [3.282, 2.938, 10.1], [10.156, 5.313, 8.753], [7.769, 5.152, 7.7], [2.585, 7.443, 5.29], [8.49, 3.361, 9.55], [1.535, 4.504, 11.129], [9.186, 0.903, 10.509], [8.107, 11.042, 5.886], [11.196, 0.561, 8.923], [1.493, 6.83, 2.96], [8.661, 4.57, 4.328], [3.835, 10.077, 9.156], [10.894, 7.857, 9.199], [1.416, 9.932, 10.266], [9.861, 6.822, 4.353], [8.858, 0.823, 1.976], [11.506, 0.218, 0.033], [2.72, 8.968, 0.841], [11.471, 0.975, 2.536], [4.317, 9.288, 6.306], [1.943, 11.288, 1.65], [3.977, 4.61, 0.568], [7.511, 8.367, 9.244], [7.973, 5.844, 10.25], [4.442, 1.313, 8.511], [7.421, 2.297, 0.195], [0.266, 4.255, 1.831], [6.543, 7.596, 0.035], [5.895, 11.078, 4.357], [10.975, 3.082, 11.012], [6.161, 3.125, 7.772], [2.232, 7.45, 10.367], [3.995, 1.165, 3.654], [4.985, 6.797, 6.061], [8.314, 6.332, 2.36], [9.213, 7.846, 11.255], [0.288, 8.452, 4.734], [8.25, 3.041, 6.115], [7.202, 6.733, 4.794], [7.222, 1.642, 4.494]], "Si": [[7.714, 7.482, 10.559], [2.857, 10.051, 2.073], [1.673, 8.681, 11.218], [11.116, 6.555, 8.294], [10.55, 0.091, 10.343], [7.519, 1.744, 1.756], [8.448, 6.094, 3.91], [3.143, 4.374, 10.835], [7.118, 3.965, 6.77], [8.042, 1.987, 10.302], [3.704, 1.376, 10.01], [0.83, 0.782, 1.239], [8.313, 2.952, 4.359], [5.963, 1.576, 8.105], [9.636, 10.613, 5.514], [5.738, 5.921, 4.9], [3.73, 7.823, 6.365], [6.861, 0.368, 5.342], [10.578, 7.787, 5.41], [5.094, 0.212, 3.036], [0.319, 0.154, 7.484], [1.706, 7.967, 4.035], [8.587, 4.913, 9.089], [10.456, 8.601, 10.57], [0.522, 3.505, 0.452], [2.374, 10.65, 9.17], [9.996, 0.886, 3.145], [2.503, 6.586, 9.033]]}}, "run_times": ["melt and quench on the learned potential PET-MAD-S 1.6 (with VASP's single points, to correct its pressure), 6 runs (98 to 101 atoms): 6,038 to 6,612 s each on 4 vCPUs (AMD EPYC).", "r²SCAN+rVV10 relaxation in VASP, 6 runs (98 to 101 atoms): 926 to 2,435 s each on 16 vCPUs (AMD EPYC).", "r²SCAN response to a field in VASP, 4 runs (98 to 101 atoms): 1,697 to 3,031 s each on 16 vCPUs (AMD EPYC).", "r²SCAN+rVV10 force constants in VASP, 4 runs (98 to 101 atoms): 625 to 968 s each on 16 vCPUs (AMD EPYC).", "r²SCAN+rVV10 elastic constants in VASP, 6 runs (98 to 101 atoms): 688 to 2,501 s each on 16 vCPUs (AMD EPYC).", "HSE06 levels in VASP, 4 runs (98 to 101 atoms): 200 to 231 s each on 16 vCPUs (AMD EPYC, Intel Xeon).", "r²SCAN optical spectrum in VASP, 4 runs (98 to 101 atoms): 671 to 1,043 s each on 16 vCPUs (AMD EPYC)."]}